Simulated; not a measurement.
{"material": "C2/m NbAs₂(20-1) on P6₃/mmc Zr(10-10)", "family": "joints between two conductors", "design": {"substrate": "Zr", "film": "NbAs2", "fit": 1}, "method": "One abrupt interface between two stoichiometric slabs in vacuum, at 0 K, with the film strained to the substrate. Indices are on the axes of each space group's standard setting. Each crystal was relaxed beforehand in r²SCAN+rVV10 in VASP. The learned potential PET-MAD ranked its faces and endings, and with D3 chose the arrangement, and but for magnetic metals and some other magnets set the film's thinning and inner displacements and each slab's far face, which DFT holds as they are. r²SCAN+rVV10 in our DFT code (PAW, 480 eV, dipole correction) relaxed up to 6 Å on each side of the interface, and the same atoms of each slab alone, for up to three pairs of endings. The values are those of the pair with the highest work of separation less the cost of its two cuts, which is the potential's less what the bare slabs gain in DFT.", "check_against_measurements": {"summary": "The works were compared with published values for 30 pairs. The 6 pairs of solid elements, whose values rest on estimated surface energies, were 0.27 J/m² off (root mean square), but the 24 of a metal on a carbide, nitride or boride, mostly measured as liquid drops and then raised by 28% (the median by which the solid metals' calculated surface energies exceed their liquids' measured surface tensions), were 1.3 J/m² too high on average, and their differences hardly beat predicting none (1.15 against 1.26 J/m²). The work functions of 41 faces, nearly all of elements, were 0.31 eV off, and 0.11 eV too low on average. Works between other compounds, and the distance, are unchecked. About a fifth of the library was added after this comparison: most of its magnets, ordered alloys and semimetals, every crystal of over 24 atoms, and those with Pr, Nd or a noble gas.", "properties": {"work of separation": {"bar": "missed, with an error in a change of 1.18 J/m², against a bar of 0.45 and 1.44 for predicting no change", "least_change_taken_as_resolved": "1.45 J/m²"}, "contact potential": {"bar": "missed, with an error in a change of 0.41 eV, against a bar of 0.30 and 0.82 for predicting no change", "least_change_taken_as_resolved": "0.45 eV"}}}, "warnings": ["Nothing tests whether the two crystals would react, or whether this interface could be grown. Other faces, endings or oxygen contents can give very different values."], "caution": "Some of these results are doubtful; see the notes after them.", "substrate": {"formula": "Zr", "space_group": "P6_3/mmc", "lattice_lengths_A": [3.236, 3.236, 5.14], "face": "(10-10)", "cells_in_the_ending": 1, "outer_planes_before_relaxing": "Zr, Zr at 0.9 Å, Zr at 2.8 Å", "bare_work_function_eV": 3.83}, "film": {"formula": "NbAs2", "space_group": "C2/m", "lattice_lengths_A": [9.362, 3.405, 7.82], "face": "(20-1)", "cells_in_the_ending": 1, "outer_planes_before_relaxing": "As₂, Nb at 0.8 Å, Nb at 1.9 Å, As₂ at 2.6 Å", "note": "The lattice lengths are the unstrained crystal's, and the bare levels the strained film's.", "bare_work_function_eV": 5.09}, "fit": "5 cells of NbAs₂(20-1) on 7 of Zr(10-10), with [1-52] along [1-21-6], in 116.4 Å² and 160 atoms; the film is strained by +1.8% and −2.0% in the plane and +0.2% along its normal", "values": {"work_of_separation_J_per_m2": 3.67, "shortest_distance_across_A": 2.57, "contact_potential_eV": 1.26}, "standard_errors": {}, "definitions": {"work_of_separation_J_per_m2": "The energy to part the interface into two relaxed slabs, with the film still strained.", "shortest_distance_across_A": "The shortest distance between an atom of the substrate and one of the film.", "contact_potential_eV": "The film's work function less the substrate's, on the bare faces that join."}, "search": ["the learned potential PET-MAD, with D3's dispersion, relaxed 32 placings, and has a work of separation of 4.00 J/m² for this one", "Zr ends, before relaxing and in one cell of its face, in Zr, Zr at 0.9 Å, Zr at 2.8 Å", "NbAs₂ ends, before relaxing and in one cell of its face, in As₂, Nb at 0.8 Å, Nb at 1.9 Å, As₂ at 2.6 Å"], "other_endings": [], "bonding": "shortest distance across 2.57 Å (As–Zr, the film's atom first); contacts within 1.17 times their covalent radii and 0.7 Å of both atoms' shortest: As–Zr 25.8 per nm² at 2.57–3.27 Å, Nb–Zr 6.0 per nm² at 3.02–3.46 Å", "structure": {"cell_A": [[3.236, 10.28, 0.0], [-9.709, 5.14, 0.0], [0.0, 0.0, 40.32]], "symbols": "Zr Zr Zr Zr Zr Zr Zr Zr Zr Zr Zr Zr Zr Zr Zr Zr Zr Zr Zr Zr Zr Zr Zr Zr Zr Zr Zr Zr Zr Zr Zr Zr Zr Zr Zr Zr Zr Zr Zr Zr Zr Zr Zr Zr Zr Zr Zr Zr Zr Zr Zr Zr Zr Zr Zr Zr Zr Zr Zr Zr Zr Zr Zr Zr Zr Zr Zr Zr Zr Zr As As Nb Nb As As As As Nb Nb As As As As Nb Nb As As As As Nb Nb As As As As Nb Nb As As As As Nb Nb As As As As Nb Nb As As As As Nb Nb As As As As Nb Nb As As As As Nb Nb As As As As Nb Nb As As As As Nb Nb As As As As Nb Nb As As As As Nb Nb As As As As Nb Nb As As", "substrate_atoms": 70, "positions_from_the_learned_potential_A": [[-3.25, 9.0, 7.4], [-4.87, 6.43, 8.28], [-4.86, 9.0, 10.08], [-6.48, 6.43, 10.99], [-3.24, 9.0, 12.85], [-4.85, 6.43, 13.78], [-4.91, 9.05, 15.7], [-6.49, 6.46, 16.44], [-3.52, 8.81, 18.62], [-4.74, 6.13, 18.77], [-6.49, 3.86, 7.4], [-4.87, 11.57, 8.28], [-4.86, 14.14, 10.08], [-6.48, 11.57, 10.99], [-6.47, 3.86, 12.85], [-4.85, 11.57, 13.78], [-4.77, 14.09, 15.79], [-6.58, 11.6, 16.57], [-6.31, 3.67, 18.9], [-4.97, 11.5, 19.1], [-0.02, 9.0, 7.4], [-1.63, 6.43, 8.28], [-1.63, 9.0, 10.08], [-3.24, 6.43, 10.99], [-0.0, 9.0, 12.85], [-1.62, 6.43, 13.78], [-1.64, 9.0, 15.69], [-3.22, 6.49, 16.28], [-0.08, 8.9, 18.37], [-1.79, 6.35, 18.8], [-3.25, 3.86, 7.4], [-1.63, 11.57, 8.28], [-4.86, 3.86, 10.08], [-3.24, 11.57, 10.99], [-3.24, 3.86, 12.85], [-1.62, 11.57, 13.78], [-4.84, 3.85, 15.83], [-3.21, 11.52, 16.58], [-3.21, 3.51, 18.69], [-1.66, 11.2, 19.23], [-6.49, 9.0, 7.4], [-8.1, 6.43, 8.28], [-8.1, 9.0, 10.08], [-0.01, 1.29, 10.99], [-6.47, 9.0, 12.85], [-8.09, 6.43, 13.78], [-8.12, 8.98, 15.66], [0.07, 1.3, 16.53], [-6.56, 9.09, 18.58], [-7.87, 6.56, 19.17], [-6.49, 14.14, 7.4], [1.6, 6.43, 8.28], [1.61, 9.0, 10.08], [-0.01, 6.43, 10.99], [-6.47, 14.14, 12.85], [1.62, 6.43, 13.78], [1.68, 9.02, 15.73], [0.05, 6.42, 16.45], [-6.2, 14.2, 18.71], [1.48, 6.57, 19.37], [-0.02, 3.86, 7.4], [-1.63, 1.29, 8.28], [-1.63, 3.86, 10.08], [-0.01, 11.57, 10.99], [-0.0, 3.86, 12.85], [-1.62, 1.28, 13.78], [-1.65, 3.84, 15.75], [0.01, 11.51, 16.51], [-0.05, 3.89, 18.5], [-1.48, 1.14, 19.11], [-3.08, 12.21, 32.92], [-2.76, 3.38, 32.67], [-5.21, 4.18, 32.07], [-0.75, 4.15, 31.02], [-3.25, 4.94, 30.45], [-2.12, 12.6, 30.17], [-4.37, 13.49, 28.3], [-3.9, 4.69, 28.08], [-1.87, 12.69, 27.47], [-1.96, 5.45, 26.38], [-3.15, 3.16, 25.78], [-6.56, 3.62, 25.58], [-1.66, 5.58, 23.68], [-3.81, 2.94, 23.46], [-6.29, 3.73, 22.89], [-1.88, 3.7, 21.76], [-4.37, 4.49, 20.99], [-3.29, 12.17, 21.09], [-7.61, 5.02, 32.92], [-4.06, 6.46, 32.67], [-6.5, 7.27, 32.07], [-2.05, 7.23, 31.02], [-4.55, 8.03, 30.45], [-6.66, 5.41, 30.17], [-8.9, 6.29, 28.3], [-5.2, 7.77, 28.08], [-6.4, 5.49, 27.47], [-3.25, 8.54, 26.38], [-4.45, 6.25, 25.78], [-7.87, 6.7, 25.54], [-2.91, 8.6, 23.65], [-5.1, 6.02, 23.42], [-7.58, 6.8, 22.79], [-3.16, 6.76, 21.69], [-5.64, 7.57, 20.85], [-7.84, 4.76, 21.04], [0.81, 2.96, 32.92], [-5.35, 9.55, 32.67], [-7.79, 10.35, 32.07], [-3.34, 10.32, 31.02], [-5.84, 11.11, 30.45], [-7.95, 8.49, 30.17], [-0.48, 4.24, 28.3], [-6.49, 10.86, 28.08], [-7.69, 8.57, 27.47], [-4.55, 11.62, 26.38], [-5.74, 9.33, 25.78], [0.55, 4.65, 25.56], [-4.26, 11.68, 23.7], [-6.34, 9.04, 23.44], [0.88, 4.74, 22.85], [-4.36, 9.79, 21.74], [-6.75, 10.5, 21.07], [0.5, 2.84, 20.97], [-0.49, 6.04, 32.92], [-6.64, 12.63, 32.67], [0.62, 8.29, 32.07], [-4.64, 13.4, 31.02], [2.57, 9.05, 30.45], [0.46, 6.43, 30.17], [-1.78, 7.32, 28.3], [1.92, 8.8, 28.08], [0.72, 6.52, 27.47], [-5.84, 14.7, 26.38], [-7.04, 12.42, 25.78], [-0.75, 7.73, 25.55], [-5.54, 14.79, 23.73], [2.02, 7.03, 23.48], [-0.42, 7.83, 22.8], [-5.81, 12.89, 21.8], [1.57, 8.84, 20.71], [-0.61, 5.86, 21.04], [-1.78, 9.13, 32.92], [1.77, 10.57, 32.67], [-0.67, 11.38, 32.07], [-9.17, 6.2, 31.02], [-1.96, 1.86, 30.45], [-0.83, 9.52, 30.17], [-3.07, 10.41, 28.3], [-2.61, 1.6, 28.08], [-0.57, 9.6, 27.47], [-0.66, 2.37, 26.38], [1.38, 10.36, 25.78], [-2.04, 10.81, 25.56], [-0.37, 2.5, 23.71], [0.73, 10.11, 23.46], [-1.74, 10.9, 22.83], [-0.53, 0.56, 21.88], [0.15, 11.79, 21.12], [-1.86, 8.94, 20.82]], "relaxed_positions_A": [[-3.25, 9.0, 7.4], [-4.87, 6.43, 8.28], [-4.86, 9.0, 10.08], [-6.48, 6.43, 10.99], [-3.24, 9.0, 12.85], [-4.85, 6.43, 13.78], [-4.89, 9.04, 15.71], [-6.46, 6.46, 16.47], [-3.5, 8.84, 18.64], [-4.71, 6.22, 18.88], [-6.49, 3.86, 7.4], [-4.87, 11.57, 8.28], [-4.86, 14.14, 10.08], [-6.48, 11.57, 10.99], [-6.47, 3.86, 12.85], [-4.85, 11.57, 13.78], [-4.8, 14.11, 15.78], [-6.56, 11.6, 16.54], [-6.26, 3.66, 18.88], [-4.96, 11.52, 19.12], [-0.02, 9.0, 7.4], [-1.63, 6.43, 8.28], [-1.63, 9.0, 10.08], [-3.24, 6.43, 10.99], [0.0, 9.0, 12.85], [-1.62, 6.43, 13.78], [-1.64, 9.02, 15.69], [-3.23, 6.44, 16.32], [-0.07, 8.9, 18.38], [-1.81, 6.36, 18.87], [-3.25, 3.86, 7.4], [-1.63, 11.57, 8.28], [-4.86, 3.86, 10.08], [-3.24, 11.57, 10.99], [-3.24, 3.86, 12.85], [-1.62, 11.57, 13.78], [-4.84, 3.85, 15.76], [-3.21, 11.56, 16.56], [-3.2, 3.58, 18.66], [-1.61, 11.26, 19.24], [-6.49, 9.0, 7.4], [-8.1, 6.43, 8.28], [-8.1, 9.0, 10.08], [-0.01, 1.29, 10.99], [-6.47, 9.0, 12.85], [-8.09, 6.43, 13.78], [-8.1, 8.98, 15.7], [0.07, 1.26, 16.56], [-6.53, 9.11, 18.64], [-7.86, 6.58, 19.19], [-6.49, 14.14, 7.4], [1.6, 6.43, 8.28], [1.61, 9.0, 10.08], [-0.01, 6.43, 10.99], [-6.47, 14.14, 12.85], [1.62, 6.43, 13.78], [1.66, 9.0, 15.72], [0.01, 6.39, 16.45], [-6.17, 14.21, 18.76], [1.5, 6.56, 19.25], [-0.02, 3.86, 7.4], [-1.63, 1.29, 8.28], [-1.63, 3.86, 10.08], [-0.01, 11.57, 10.99], [0.0, 3.86, 12.85], [-1.62, 1.28, 13.78], [-1.62, 3.82, 15.72], [0.02, 11.52, 16.52], [-0.04, 3.9, 18.55], [-1.5, 1.17, 19.15], [-3.08, 12.22, 33.01], [-2.77, 3.39, 32.76], [-5.21, 4.19, 32.16], [-0.76, 4.16, 31.11], [-3.26, 4.95, 30.54], [-2.13, 12.61, 30.26], [-4.37, 13.5, 28.39], [-3.91, 4.7, 28.17], [-1.87, 12.69, 27.56], [-1.96, 5.46, 26.47], [-3.16, 3.17, 25.87], [-6.59, 3.62, 25.65], [-1.65, 5.6, 23.76], [-3.83, 2.98, 23.53], [-6.32, 3.73, 22.95], [-1.87, 3.72, 21.85], [-4.32, 4.5, 21.04], [-3.29, 12.19, 21.12], [-7.61, 5.02, 33.01], [-4.06, 6.47, 32.76], [-6.5, 7.27, 32.16], [-2.05, 7.24, 31.11], [-4.55, 8.03, 30.54], [-6.66, 5.41, 30.26], [-8.9, 6.3, 28.39], [-5.2, 7.78, 28.17], [-6.4, 5.5, 27.56], [-3.26, 8.54, 26.47], [-4.45, 6.26, 25.87], [-7.9, 6.71, 25.63], [-2.92, 8.63, 23.75], [-5.11, 6.02, 23.49], [-7.62, 6.79, 22.86], [-3.16, 6.79, 21.81], [-5.64, 7.61, 20.98], [-7.85, 4.76, 21.06], [0.8, 2.97, 33.01], [-5.35, 9.56, 32.76], [-7.8, 10.36, 32.16], [-3.35, 10.33, 31.11], [-5.85, 11.12, 30.54], [-7.96, 8.5, 30.26], [-0.49, 4.25, 28.39], [-6.5, 10.86, 28.17], [-7.7, 8.58, 27.56], [-4.55, 11.63, 26.47], [-5.75, 9.34, 25.87], [0.53, 4.65, 25.64], [-4.26, 11.7, 23.78], [-6.37, 9.04, 23.52], [0.86, 4.73, 22.92], [-4.39, 9.83, 21.84], [-6.78, 10.53, 21.11], [0.47, 2.81, 21.02], [-0.49, 6.05, 33.01], [-6.65, 12.64, 32.76], [0.62, 8.3, 32.16], [-4.64, 13.41, 31.11], [2.57, 9.06, 30.54], [0.46, 6.44, 30.26], [-1.78, 7.33, 28.39], [1.92, 8.81, 28.17], [0.72, 6.53, 27.56], [-5.85, 14.71, 26.47], [-7.04, 12.42, 25.87], [-0.77, 7.74, 25.63], [-5.55, 14.8, 23.79], [1.99, 7.03, 23.56], [-0.43, 7.86, 22.87], [-5.83, 12.89, 21.87], [1.58, 8.82, 20.74], [-0.58, 5.91, 21.08], [-1.79, 9.14, 33.01], [1.77, 10.58, 32.76], [-0.68, 11.39, 32.16], [-9.17, 6.21, 31.11], [-1.96, 1.87, 30.54], [-0.84, 9.53, 30.26], [-3.08, 10.41, 28.39], [-2.61, 1.61, 28.17], [-0.58, 9.61, 27.56], [-0.67, 2.38, 26.47], [1.37, 10.37, 25.87], [-2.07, 10.83, 25.64], [-0.37, 2.5, 23.8], [0.68, 10.14, 23.53], [-1.78, 10.94, 22.91], [-0.58, 0.56, 21.96], [0.17, 11.81, 21.19], [-1.92, 8.99, 20.88]], "largest_force_eV_per_A": 0.073}, "notes_on_the_results": {"warnings": ["NbAs₂ has few states at its Fermi level, which its faces, strain or doping can therefore move, and it's calculated without spin–orbit coupling."]}, "run_times": ["structure search with the learned potential PET-MAD and D3 (160 atoms): 204 s on 16 vCPUs (AMD EPYC).", "r²SCAN+rVV10 relaxation of a slab in our DFT code, 3 runs (70 to 160 atoms): 138 to 493 s each on 16 vCPUs (AMD EPYC, Intel Xeon).", "r²SCAN+rVV10 single point of a slab in our DFT code (160 atoms): 534 s on 60 vCPUs (AMD EPYC).", "r²SCAN+rVV10 single point of a slab in our DFT code, 2 runs (70 to 90 atoms): 102 to 162 s each on 16 vCPUs (AMD EPYC)."]}